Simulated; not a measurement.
{"formula": "AgCd2GaS4", "space_group": "Pmn2_1", "property": "relaxed structure and ground state", "method": {"name": "r²SCAN+D4", "program": "dft", "in_general": "The crystal is relaxed with density functional theory in a plane-wave PAW code, using r²SCAN+D4, with spin. That is r²SCAN, a meta-GGA functional, with the D4 correction for dispersion forces. DFT starts from a learned potential's guess (PET-MAD or PET-OMat) where that lies near the starting structure, and from the starting structure too where the guess goes far. A few collinear magnetic orders are tried wherever a moment survives, and the relaxation keeps the starting symmetry unless such an order lowers it. All this is at 0 K, for perfectly ordered crystals, without zero-point energy, spin–orbit coupling or a Hubbard U. D4 adds an attraction between pairs of atoms, whose strength goes by their elements, their numbers of neighbours and their estimated charges, and a term for triples. For many elements the pairs' strength can change abruptly with the number of neighbours, which put steps of up to 40 meV per atom in the energies of their measured crystals as we scaled the cells. Such steps turned up with Be, Na, Mg, K, Ca, Cr, Mn, Fe, Co, Ni, Rb, Sr, Tc, Ru, Pd, In, Sn, Cs, Ba, Eu, Re, Os, Tl and Pb, though seldom with some of them. Smaller ones, of up to about 7 meV per atom, also turned up with some of the other elements, most often Mo and W."}, "structure": {"cell": {"a": 8.14, "b": 6.896, "c": 6.605}, "sites": [["Ag", "2a", 0, 0.1604, 0], ["Cd", "4b", 0.2472, 0.3237, 0.4951], ["Ga", "2a", 0, 0.8232, 0.4992], ["S", "2a", 0, 0.1342, 0.6151], ["S", "2a", 0, 0.8208, 0.1548], ["S", "4b", 0.2328, 0.6747, 0.6117]], "relaxed_in": "r²SCAN+D4", "starting_structure": "a measured one from the Crystallography Open Database", "before_relaxation": {"space_group": "Pmn2_1", "cell": {"a": 8.139, "b": 6.939, "c": 6.601}, "sites": [["Ag", "2a", 0, 0.161, 0], ["Cd", "4b", 0.2477, 0.3264, 0.4972], ["Ga", "2a", 0, 0.8257, 0.5002], ["S", "2a", 0, 0.1394, 0.6132], ["S", "2a", 0, 0.8222, 0.1461], ["S", "4b", 0.2357, 0.6725, 0.6132]]}}, "values": {"volume_Å3_per_atom": 23.17, "density_g_per_cm3": 4.75, "formation_energy_eV_per_atom": -0.722, "band_gap_eV": 1.62, "least_direct_gap_eV": 1.62, "magnetic_order": "none"}, "measured": ["Measured at an unlisted temperature: a = 8.139 Å, b = 6.939 Å and c = 6.601 Å (Pervukhina et al., Acta Crystallographica E, 2005; COD 2205826). The relaxed volume is 0.6% smaller. In the measured cell, the relaxed fractional coordinates put every atom within 0.06 Å of its measured place."], "notes_on_the_results": {"notes": ["Relaxed AgCd₂GaS₄: space group Pmn2_1, 16 atoms in the primitive cell, 23.17 Å³ per atom, 4.75 g/cm³", "Neighbours: Ag has 4 S (1 at 2.55 and 3 at 2.56 Å) [AgS₄ tetrahedron, angles 107 to 116°]. Cd has 4 S (1 at 2.52, 1 at 2.53 and 2 at 2.54 Å) [CdS₄ tetrahedron]. Ga has 4 S (1 at 2.27 and 3 at 2.28 Å) [GaS₄ tetrahedron]. S1 has 1 Ga at 2.28 Å, 2 Cd at 2.53 Å and 1 Ag at 2.55 Å. S2 has 1 Ga at 2.27 Å, 2 Cd at 2.52 Å and 1 Ag at 2.56 Å. S3 has 1 Ga at 2.28 Å, 2 Cd at 2.54 Å and 1 Ag at 2.56 Å. The shortest Ag–Cd distance is 3.92 Å and Cd–Ga 3.99 Å.", "Formation energy: −0.722 eV per atom, from fcc Ag (space group Fm-3m), hcp Cd (space group P6_3/mmc), α-Ga (space group Cmce) and orthorhombic S₈ (space group Fddd).", "Magnetism: no moments survive from a start with parallel spins.", "Band gap (r²SCAN+D4): 1.62 eV, direct, at Γ."]}, "run_times": {"this_calculation": ["r²SCAN+D4 single point, 2 runs (16 atoms): 43 s (36 k-points, spin-polarised) and 47 s (120 k-points) on 4 vCPUs.", "r²SCAN+D4 relaxation (16 atoms, 36 k-points, 4 steps): 7 s on 16 vCPUs (AMD EPYC).", "r²SCAN+D4 single point with band energies (16 atoms, 36 k-points, bands at 66 k-points): 14 s on 16 vCPUs (AMD EPYC).", "r²SCAN+D4 single point with band energies (16 atoms, 36 k-points, bands at 4 k-points): 28 s on 4 vCPUs (Intel Xeon).", "Together these used 13 vCPU-minutes."]}}